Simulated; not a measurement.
{"series": "On surfaces of Al₂O₃ that end in a halide, a metal atom takes 3 Br in exchange for the surface's halide", "what_changes": "the face or the site", "about": "These values are gathered from the members' own records, and the series may have further members that aren't given here. A pair of members is compared in the methods that have both. The methods disagree on it if two put it in opposite orders, each by more than any stated margin, and it's otherwise too close to tell if one is within that margin. Signs are counted likewise. A percentage is null where the mean size is within the margin. Agreement between methods doesn't show that they're right.", "quantities": [{"quantity": "the energy to take up the last ligand from its acid, in eV", "methods_and_checks": ["A model of a step in thermal atomic layer etching. Materials and reagents are varied systematically, so this pair needn't be a known or workable etch. Each value is the energy of its equation's right side less the left, so a large positive one is a very unfavourable step. What isn't in square brackets is a gas. Each gas is the one written molecule, though some would condense or form dimers, as those of Al and Ga do strongly. Plane-wave PAW DFT, with no zero-point terms. Learned potentials proposed the structures, r²SCAN+rVV10 converged them, and any other method is a single point on those. RPBE has no dispersion term, so can put a state that dispersion binds, as it does a large adsorbed molecule, far too high. This sort missed our check against the temperatures at which chlorosilanes and TiCl₄ begin to etch fluoride powders, which tests only an order. Over 17 cases, the energy of an atom's whole removal from one flat face in r²SCAN+rVV10 put 28 of 38 like pairs (74%) in the measured order, where the mark was 75% and chance gives 50%. Those cases rest on seven slabs, and no other ligand or sort of surface was tested. With two or more ligands on the atom, one search alone can miss a far lower form. "], "members": [{"member": "amorphous Al₂O₃ with 7.2 F per nm²", "note": "[Al with 2 Br] + HBr → [Al with 3 Br] + HF. With 3 Br, the Al atom has moved 2.4 Å from its site. By DFT, the surface with 3 Br on its Al atom and 3 F fewer is metastable by about 0.6 eV. The whole face can rebuild to a lower form. Its own record lists a doubt.", "r²SCAN+rVV10": 0.9, "HSE06-D3(BJ)": 0.73, "rev-vdW-DF2": 0.83, "RPBE": 0.92, "ωB97M-V": 0.76}, {"member": "fluorinated α-Al₂O₃(0001), with 10.2 F per nm²", "note": "[Al with 2 Br] + HBr → [Al with 3 Br] + HF. It starts from a rebuilt surface, 0.97 eV below the prepared one in r²SCAN+rVV10, in which the Al atom has moved 5.5 Å and has 3 F and 3 O as neighbours. With 3 Br, 1 of the surface's own F has gone to a new site, and that state's energy includes this, on which the methods can differ much. With 3 Br, a ligand is mainly bonded to a neighbouring Al atom. By a learned potential, the surface with 3 Br on its Al atom and 3 F fewer is metastable by about 0.3 eV. Its own record lists a doubt.", "r²SCAN+rVV10": 0.71, "HSE06-D3(BJ)": 0.44, "rev-vdW-DF2": 0.64, "RPBE": 0.69, "ωB97M-V": 0.63}, {"member": "fluorinated α-Al₂O₃(0001), with 15.3 F per nm²", "note": "[Al with 2 Br] + HBr → [Al with 3 Br] + HF. With 2 Br, 1 of the surface's own O has changed site. That state's energy includes this, on which the methods can differ much. With 2 Br, the Al atom has moved 2.7 Å from its site, and is already partly removed. With 3 Br, 1 of the surface's own O has changed site. That state's energy includes this, on which the methods can differ much. With 3 Br, the Al atom has moved 3.6 Å from its site, and is already partly removed. By a learned potential, the surface with 2 Br on its Al atom and 2 F fewer is metastable by about 0.3 eV. Its own record lists a doubt.", "r²SCAN+rVV10": 1.22, "HSE06-D3(BJ)": 0.94, "rev-vdW-DF2": 1.08, "RPBE": 0.86, "ωB97M-V": 1.17}], "agreement": {"margin": 0.03, "all methods but RPBE": {"on_each_member's_sign": {"agree": 3, "disagree": 0}, "on_each_pair's_order": {"agree": 3, "disagree": 0}}, "all methods": {"on_each_member's_sign": {"agree": 3, "disagree": 0}, "on_each_pair's_order": {"agree": 2, "disagree": 1}}, "HSE06-D3(BJ) against r²SCAN+rVV10": {"on_each_member's_sign": {"agree": 3, "disagree": 0}, "on_each_pair's_order": {"agree": 3, "disagree": 0}, "mean_difference": -0.24, "mean_absolute_difference_as_percent_of_the_mean_size": 25.4, "mean_absolute_difference_in_changes_between_members_as_percent_of_their_mean_size": 21.6}, "rev-vdW-DF2 against r²SCAN+rVV10": {"on_each_member's_sign": {"agree": 3, "disagree": 0}, "on_each_pair's_order": {"agree": 3, "disagree": 0}, "mean_difference": -0.0933, "mean_absolute_difference_as_percent_of_the_mean_size": 9.9, "mean_absolute_difference_in_changes_between_members_as_percent_of_their_mean_size": 13.7}, "ωB97M-V against r²SCAN+rVV10": {"on_each_member's_sign": {"agree": 3, "disagree": 0}, "on_each_pair's_order": {"agree": 3, "disagree": 0}, "mean_difference": -0.09, "mean_absolute_difference_as_percent_of_the_mean_size": 9.5, "mean_absolute_difference_in_changes_between_members_as_percent_of_their_mean_size": 17.6}, "RPBE against r²SCAN+rVV10": {"on_each_member's_sign": {"agree": 3, "disagree": 0}, "on_each_pair's_order": {"agree": 2, "disagree": 1}, "mean_difference": -0.12, "mean_absolute_difference_as_percent_of_the_mean_size": 14.1, "mean_absolute_difference_in_changes_between_members_as_percent_of_their_mean_size": 74.5}}}, {"quantity": "the energy for the atom to leave with its ligands, in eV", "methods_and_checks": ["A model of a step in thermal atomic layer etching. Materials and reagents are varied systematically, so this pair needn't be a known or workable etch. Each value is the energy of its equation's right side less the left, so a large positive one is a very unfavourable step. What isn't in square brackets is a gas. Each gas is the one written molecule, though some would condense or form dimers, as those of Al and Ga do strongly. Plane-wave PAW DFT, with no zero-point terms. Learned potentials proposed the structures, r²SCAN+rVV10 converged them, and any other method is a single point on those. RPBE has no dispersion term, so can put a state that dispersion binds, as it does a large adsorbed molecule, far too high. This sort missed our check against the temperatures at which chlorosilanes and TiCl₄ begin to etch fluoride powders, which tests only an order. Over 17 cases, the energy of an atom's whole removal from one flat face in r²SCAN+rVV10 put 28 of 38 like pairs (74%) in the measured order, where the mark was 75% and chance gives 50%. Those cases rest on seven slabs, and no other ligand or sort of surface was tested. With two or more ligands on the atom, one search alone can miss a far lower form. "], "members": [{"member": "amorphous Al₂O₃ with 7.2 F per nm²", "note": "[Al with 3 Br] → [vacancy] + AlBr₃. With 3 Br, the Al atom has moved 2.4 Å from its site. By DFT, the surface with 3 Br on its Al atom and 3 F fewer is metastable by about 0.6 eV. The whole face can rebuild to a lower form. Its own record lists a doubt.", "r²SCAN+rVV10": 2.43, "HSE06-D3(BJ)": 2.61, "rev-vdW-DF2": 2.06, "RPBE": 0.82, "ωB97M-V": 2.49}, {"member": "fluorinated α-Al₂O₃(0001), with 10.2 F per nm²", "note": "[Al with 3 Br] → [vacancy] + AlBr₃. It starts from a rebuilt surface, 0.97 eV below the prepared one in r²SCAN+rVV10, in which the Al atom has moved 5.5 Å and has 3 F and 3 O as neighbours. With 3 Br, 1 of the surface's own F has gone to a new site, and that state's energy includes this, on which the methods can differ much. With 3 Br, a ligand is mainly bonded to a neighbouring Al atom. By a learned potential, the surface with 3 Br on its Al atom and 3 F fewer is metastable by about 0.3 eV. Its own record lists a doubt.", "r²SCAN+rVV10": 3.74, "HSE06-D3(BJ)": 4.04, "rev-vdW-DF2": 3.37, "RPBE": 2.11, "ωB97M-V": 3.72}, {"member": "fluorinated α-Al₂O₃(0001), with 15.3 F per nm²", "note": "[Al with 3 Br] → [vacancy] + AlBr₃. With 3 Br, 1 of the surface's own O has changed site. That state's energy includes this, on which the methods can differ much. With 3 Br, the Al atom has moved 3.6 Å from its site, and is already partly removed. Its own record lists a doubt.", "r²SCAN+rVV10": 1.2, "HSE06-D3(BJ)": 1.33, "rev-vdW-DF2": 0.9, "RPBE": -0.23, "ωB97M-V": 1.24}], "agreement": {"margin": 0.03, "all methods but RPBE": {"on_each_member's_sign": {"agree": 3, "disagree": 0}, "on_each_pair's_order": {"agree": 3, "disagree": 0}}, "all methods": {"on_each_member's_sign": {"agree": 2, "disagree": 1}, "on_each_pair's_order": {"agree": 3, "disagree": 0}}, "HSE06-D3(BJ) against r²SCAN+rVV10": {"on_each_member's_sign": {"agree": 3, "disagree": 0}, "on_each_pair's_order": {"agree": 3, "disagree": 0}, "mean_difference": 0.203, "mean_absolute_difference_as_percent_of_the_mean_size": 8.3, "mean_absolute_difference_in_changes_between_members_as_percent_of_their_mean_size": 6.7}, "rev-vdW-DF2 against r²SCAN+rVV10": {"on_each_member's_sign": {"agree": 3, "disagree": 0}, "on_each_pair's_order": {"agree": 3, "disagree": 0}, "mean_difference": -0.347, "mean_absolute_difference_as_percent_of_the_mean_size": 14.1, "mean_absolute_difference_in_changes_between_members_as_percent_of_their_mean_size": 2.8}, "ωB97M-V against r²SCAN+rVV10": {"on_each_member's_sign": {"agree": 3, "disagree": 0}, "on_each_pair's_order": {"agree": 3, "disagree": 0}, "mean_difference": 0.0267, "mean_absolute_difference_as_percent_of_the_mean_size": 1.6, "mean_absolute_difference_in_changes_between_members_as_percent_of_their_mean_size": 3.1}, "RPBE against r²SCAN+rVV10": {"on_each_member's_sign": {"agree": 2, "disagree": 1}, "on_each_pair's_order": {"agree": 3, "disagree": 0}, "mean_difference": -1.56, "mean_absolute_difference_as_percent_of_the_mean_size": 63.4, "mean_absolute_difference_in_changes_between_members_as_percent_of_their_mean_size": 7.9}}}, {"quantity": "the energy of the whole removal from this site, in eV", "methods_and_checks": ["A model of a step in thermal atomic layer etching. Materials and reagents are varied systematically, so this pair needn't be a known or workable etch. Each value is the energy of its equation's right side less the left, so a large positive one is a very unfavourable step. What isn't in square brackets is a gas. Each gas is the one written molecule, though some would condense or form dimers, as those of Al and Ga do strongly. Plane-wave PAW DFT, with no zero-point terms. Learned potentials proposed the structures, r²SCAN+rVV10 converged them, and any other method is a single point on those. RPBE has no dispersion term, so can put a state that dispersion binds, as it does a large adsorbed molecule, far too high. This sort missed our check against the temperatures at which chlorosilanes and TiCl₄ begin to etch fluoride powders, which tests only an order. Over 17 cases, the energy of an atom's whole removal from one flat face in r²SCAN+rVV10 put 28 of 38 like pairs (74%) in the measured order, where the mark was 75% and chance gives 50%. Those cases rest on seven slabs, and no other ligand or sort of surface was tested. With two or more ligands on the atom, one search alone can miss a far lower form. "], "members": [{"member": "amorphous Al₂O₃ with 7.2 F per nm²", "note": "[surface] + 3 HBr → [vacancy] + AlBr₃ + 3 HF. The whole face can rebuild to a lower form. Its own record lists a doubt.", "r²SCAN+rVV10": 3.99, "HSE06-D3(BJ)": 3.6, "rev-vdW-DF2": 3.49, "RPBE": 2.34, "ωB97M-V": 3.81}, {"member": "fluorinated α-Al₂O₃(0001), with 10.2 F per nm²", "note": "[surface] + 3 HBr → [vacancy] + AlBr₃ + 3 HF. It starts from a rebuilt surface, 0.97 eV below the prepared one in r²SCAN+rVV10, in which the Al atom has moved 5.5 Å and has 3 F and 3 O as neighbours. Its own record lists a doubt.", "r²SCAN+rVV10": 5.12, "HSE06-D3(BJ)": 4.68, "rev-vdW-DF2": 4.62, "RPBE": 3.45, "ωB97M-V": 4.96}, {"member": "fluorinated α-Al₂O₃(0001), with 15.3 F per nm²", "note": "[surface] + 3 HBr → [vacancy] + AlBr₃ + 3 HF. Its own record lists a doubt.", "r²SCAN+rVV10": 5.52, "HSE06-D3(BJ)": 4.99, "rev-vdW-DF2": 4.74, "RPBE": 3.04, "ωB97M-V": 5.32}], "agreement": {"margin": 0.03, "all methods but RPBE": {"on_each_member's_sign": {"agree": 3, "disagree": 0}, "on_each_pair's_order": {"agree": 3, "disagree": 0}}, "all methods": {"on_each_member's_sign": {"agree": 3, "disagree": 0}, "on_each_pair's_order": {"agree": 2, "disagree": 1}}, "HSE06-D3(BJ) against r²SCAN+rVV10": {"on_each_member's_sign": {"agree": 3, "disagree": 0}, "on_each_pair's_order": {"agree": 3, "disagree": 0}, "mean_difference": -0.453, "mean_absolute_difference_as_percent_of_the_mean_size": 9.3, "mean_absolute_difference_in_changes_between_members_as_percent_of_their_mean_size": 9.2}, "rev-vdW-DF2 against r²SCAN+rVV10": {"on_each_member's_sign": {"agree": 3, "disagree": 0}, "on_each_pair's_order": {"agree": 3, "disagree": 0}, "mean_difference": -0.593, "mean_absolute_difference_as_percent_of_the_mean_size": 12.2, "mean_absolute_difference_in_changes_between_members_as_percent_of_their_mean_size": 18.3}, "ωB97M-V against r²SCAN+rVV10": {"on_each_member's_sign": {"agree": 3, "disagree": 0}, "on_each_pair's_order": {"agree": 3, "disagree": 0}, "mean_difference": -0.18, "mean_absolute_difference_as_percent_of_the_mean_size": 3.7, "mean_absolute_difference_in_changes_between_members_as_percent_of_their_mean_size": 2.6}, "RPBE against r²SCAN+rVV10": {"on_each_member's_sign": {"agree": 3, "disagree": 0}, "on_each_pair's_order": {"agree": 2, "disagree": 1}, "mean_difference": -1.93, "mean_absolute_difference_as_percent_of_the_mean_size": 39.6, "mean_absolute_difference_in_changes_between_members_as_percent_of_their_mean_size": 54.2}}}, {"quantity": "the energy to take up the last ligand from another reagent, in eV", "methods_and_checks": ["A model of a step in thermal atomic layer etching. Materials and reagents are varied systematically, so this pair needn't be a known or workable etch. Each value is the energy of its equation's right side less the left, so a large positive one is a very unfavourable step. What isn't in square brackets is a gas. Each gas is the one written molecule, though some would condense or form dimers, as those of Al and Ga do strongly. Plane-wave PAW DFT, with no zero-point terms. Learned potentials proposed the structures, r²SCAN+rVV10 converged them, and any other method is a single point on those. RPBE has no dispersion term, so can put a state that dispersion binds, as it does a large adsorbed molecule, far too high. This sort missed our check against the temperatures at which chlorosilanes and TiCl₄ begin to etch fluoride powders, which tests only an order. Over 17 cases, the energy of an atom's whole removal from one flat face in r²SCAN+rVV10 put 28 of 38 like pairs (74%) in the measured order, where the mark was 75% and chance gives 50%. Those cases rest on seven slabs, and no other ligand or sort of surface was tested. With two or more ligands on the atom, one search alone can miss a far lower form. "], "members": [{"member": "amorphous Al₂O₃ with 7.2 F per nm²", "note": "[Al with 2 Br] + SiBr₄ → [Al with 3 Br] + SiFBr₃. With 3 Br, the Al atom has moved 2.4 Å from its site. By DFT, the surface with 3 Br on its Al atom and 3 F fewer is metastable by about 0.6 eV. The whole face can rebuild to a lower form. Its own record lists a doubt.", "r²SCAN+rVV10": 0.35, "HSE06-D3(BJ)": 0.33, "rev-vdW-DF2": 0.35, "RPBE": 0.46, "ωB97M-V": 0.23}, {"member": "fluorinated α-Al₂O₃(0001), with 10.2 F per nm²", "note": "[Al with 2 Br] + SiBr₄ → [Al with 3 Br] + SiFBr₃. It starts from a rebuilt surface, 0.97 eV below the prepared one in r²SCAN+rVV10, in which the Al atom has moved 5.5 Å and has 3 F and 3 O as neighbours. With 3 Br, 1 of the surface's own F has gone to a new site, and that state's energy includes this, on which the methods can differ much. With 3 Br, a ligand is mainly bonded to a neighbouring Al atom. By a learned potential, the surface with 3 Br on its Al atom and 3 F fewer is metastable by about 0.3 eV. Its own record lists a doubt.", "r²SCAN+rVV10": 0.16, "HSE06-D3(BJ)": 0.04, "rev-vdW-DF2": 0.16, "RPBE": 0.23, "ωB97M-V": 0.09}, {"member": "fluorinated α-Al₂O₃(0001), with 15.3 F per nm²", "note": "[Al with 2 Br] + SiBr₄ → [Al with 3 Br] + SiFBr₃. With 2 Br, 1 of the surface's own O has changed site. That state's energy includes this, on which the methods can differ much. With 2 Br, the Al atom has moved 2.7 Å from its site, and is already partly removed. With 3 Br, 1 of the surface's own O has changed site. That state's energy includes this, on which the methods can differ much. With 3 Br, the Al atom has moved 3.6 Å from its site, and is already partly removed. By a learned potential, the surface with 2 Br on its Al atom and 2 F fewer is metastable by about 0.3 eV. Its own record lists a doubt.", "r²SCAN+rVV10": 0.68, "HSE06-D3(BJ)": 0.54, "rev-vdW-DF2": 0.6, "RPBE": 0.4, "ωB97M-V": 0.63}], "agreement": {"margin": 0.03, "all methods but RPBE": {"on_each_member's_sign": {"agree": 3, "disagree": 0}, "on_each_pair's_order": {"agree": 3, "disagree": 0}}, "all methods": {"on_each_member's_sign": {"agree": 3, "disagree": 0}, "on_each_pair's_order": {"agree": 2, "disagree": 1}}, "HSE06-D3(BJ) against r²SCAN+rVV10": {"on_each_member's_sign": {"agree": 3, "disagree": 0}, "on_each_pair's_order": {"agree": 3, "disagree": 0}, "mean_difference": -0.0933, "mean_absolute_difference_as_percent_of_the_mean_size": 23.5, "mean_absolute_difference_in_changes_between_members_as_percent_of_their_mean_size": 23.1}, "rev-vdW-DF2 against r²SCAN+rVV10": {"on_each_member's_sign": {"agree": 3, "disagree": 0}, "on_each_pair's_order": {"agree": 3, "disagree": 0}, "mean_difference": -0.0267, "mean_absolute_difference_as_percent_of_the_mean_size": 6.7, "mean_absolute_difference_in_changes_between_members_as_percent_of_their_mean_size": 15.4}, "ωB97M-V against r²SCAN+rVV10": {"on_each_member's_sign": {"agree": 3, "disagree": 0}, "on_each_pair's_order": {"agree": 3, "disagree": 0}, "mean_difference": -0.08, "mean_absolute_difference_as_percent_of_the_mean_size": 20.2, "mean_absolute_difference_in_changes_between_members_as_percent_of_their_mean_size": 13.5}, "RPBE against r²SCAN+rVV10": {"on_each_member's_sign": {"agree": 3, "disagree": 0}, "on_each_pair's_order": {"agree": 2, "disagree": 1}, "mean_difference": -0.0333, "mean_absolute_difference_as_percent_of_the_mean_size": 38.7, "mean_absolute_difference_in_changes_between_members_as_percent_of_their_mean_size": 75.0}}}, {"quantity": "the energy of the whole removal from this site by that reagent, in eV", "methods_and_checks": ["A model of a step in thermal atomic layer etching. Materials and reagents are varied systematically, so this pair needn't be a known or workable etch. Each value is the energy of its equation's right side less the left, so a large positive one is a very unfavourable step. What isn't in square brackets is a gas. Each gas is the one written molecule, though some would condense or form dimers, as those of Al and Ga do strongly. Plane-wave PAW DFT, with no zero-point terms. Learned potentials proposed the structures, r²SCAN+rVV10 converged them, and any other method is a single point on those. RPBE has no dispersion term, so can put a state that dispersion binds, as it does a large adsorbed molecule, far too high. This sort missed our check against the temperatures at which chlorosilanes and TiCl₄ begin to etch fluoride powders, which tests only an order. Over 17 cases, the energy of an atom's whole removal from one flat face in r²SCAN+rVV10 put 28 of 38 like pairs (74%) in the measured order, where the mark was 75% and chance gives 50%. Those cases rest on seven slabs, and no other ligand or sort of surface was tested. With two or more ligands on the atom, one search alone can miss a far lower form. "], "members": [{"member": "amorphous Al₂O₃ with 7.2 F per nm²", "note": "[surface] + 3 SiBr₄ → [vacancy] + AlBr₃ + 3 SiFBr₃. The whole face can rebuild to a lower form. Its own record lists a doubt.", "r²SCAN+rVV10": 2.34, "HSE06-D3(BJ)": 2.39, "rev-vdW-DF2": 2.05, "RPBE": 0.97, "ωB97M-V": 2.21}, {"member": "fluorinated α-Al₂O₃(0001), with 10.2 F per nm²", "note": "[surface] + 3 SiBr₄ → [vacancy] + AlBr₃ + 3 SiFBr₃. It starts from a rebuilt surface, 0.97 eV below the prepared one in r²SCAN+rVV10, in which the Al atom has moved 5.5 Å and has 3 F and 3 O as neighbours. Its own record lists a doubt.", "r²SCAN+rVV10": 3.48, "HSE06-D3(BJ)": 3.46, "rev-vdW-DF2": 3.18, "RPBE": 2.08, "ωB97M-V": 3.35}, {"member": "fluorinated α-Al₂O₃(0001), with 15.3 F per nm²", "note": "[surface] + 3 SiBr₄ → [vacancy] + AlBr₃ + 3 SiFBr₃. Its own record lists a doubt.", "r²SCAN+rVV10": 3.88, "HSE06-D3(BJ)": 3.78, "rev-vdW-DF2": 3.3, "RPBE": 1.67, "ωB97M-V": 3.72}], "agreement": {"margin": 0.03, "all methods but RPBE": {"on_each_member's_sign": {"agree": 3, "disagree": 0}, "on_each_pair's_order": {"agree": 3, "disagree": 0}}, "all methods": {"on_each_member's_sign": {"agree": 3, "disagree": 0}, "on_each_pair's_order": {"agree": 2, "disagree": 1}}, "HSE06-D3(BJ) against r²SCAN+rVV10": {"on_each_member's_sign": {"agree": 3, "disagree": 0}, "on_each_pair's_order": {"agree": 3, "disagree": 0}, "mean_difference": -0.0233, "mean_absolute_difference_as_percent_of_the_mean_size": 1.8, "mean_absolute_difference_in_changes_between_members_as_percent_of_their_mean_size": 9.7}, "rev-vdW-DF2 against r²SCAN+rVV10": {"on_each_member's_sign": {"agree": 3, "disagree": 0}, "on_each_pair's_order": {"agree": 3, "disagree": 0}, "mean_difference": -0.39, "mean_absolute_difference_as_percent_of_the_mean_size": 12.1, "mean_absolute_difference_in_changes_between_members_as_percent_of_their_mean_size": 18.8}, "ωB97M-V against r²SCAN+rVV10": {"on_each_member's_sign": {"agree": 3, "disagree": 0}, "on_each_pair's_order": {"agree": 3, "disagree": 0}, "mean_difference": -0.14, "mean_absolute_difference_as_percent_of_the_mean_size": 4.3, "mean_absolute_difference_in_changes_between_members_as_percent_of_their_mean_size": 1.9}, "RPBE against r²SCAN+rVV10": {"on_each_member's_sign": {"agree": 3, "disagree": 0}, "on_each_pair's_order": {"agree": 2, "disagree": 1}, "mean_difference": -1.66, "mean_absolute_difference_as_percent_of_the_mean_size": 51.3, "mean_absolute_difference_in_changes_between_members_as_percent_of_their_mean_size": 54.5}}}]}